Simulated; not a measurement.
{"material": "amorphous Ge₄₂Se₅₈", "family": "infrared chalcogenide glasses", "design": {"base": "Ge", "second": "Se", "second_percent": 58, "third": null, "third_percent": 0, "fourth": null, "fourth_percent": 0}, "nominal_atomic_percent": {"Ge": 42.0, "Se": 58.0}, "method": "One cell of this glass, which learned potentials quenched from the melt and DFT then relaxed. One cell's values scatter about the glass's. The melts were cooled under a load, which was chosen to bring six trial glasses near their measured densities. So fast a quench leaves more disorder than a real glass has, and the composition may really crystallise or unmix. VASP then calculated the cells in r²SCAN+rVV10 at one k-point, without spin. A cell counts as relaxed if no force is over 0.15 eV/Å. A learned potential proposes how the ions follow a strain or a field, and directions in which it slides are pinned. That can leave one cell's modulus a fifth too high. The moduli are Voigt's averages, an upper bound. Neighbours are counted within 0.4 Å of the sum of their covalent radii but not across four-membered rings, and their means are over the atoms. The mean bond length averages each kind of bond's median. The formation energy is from the elements' crystals and molecules, whose runs had their own cutoff and k-meshes, with no correction. The electrons' responses are plain r²SCAN's. The spectrum is of independent electrons on a finer mesh, with the empty bands raised by HSE06's shift. Tauc's line is fitted where α is 100,000 to 400,000 per cm. The index is at 1550 nm, from that spectrum alone. The index leaves out the defects' absorption, below the Tauc gap or under 0.25 eV in r²SCAN. A nearly gapless cell's index can be a fifth from the others'.", "check_against_measurements": {"summary": "Against measurements on chalcogenide films and glasses, this method's mean error, and its root-mean-square error in a change, were: density 3% low and 4% (32 cases, and 1 with no value); Young's modulus 14% low and 20% (32 cases); index 7% high and 11% (18 cases); dielectric constant κ 4% high and 24% (8 cases, and 2 with no value); Tauc gap 22% low and 29% (27 cases). Over amorphous materials of all sorts, they were 1% high and 2% for 50 bond lengths, and 1% high and 13% for 53 coordination numbers. Between like materials the Tauc gap did no better than predicting no change. There were too few cases to judge dielectric constant κ. No formation energy or thermal conductivity was compared.", "properties": {"density": {"bar": "met", "least_change_taken_as_resolved": "10%"}, "Young's modulus": {"bar": "missed, with an error in a change of 20%, against a bar of 13% and 44% for predicting no change", "least_change_taken_as_resolved": "22%"}, "refractive index": {"bar": "missed, with an error in a change of 11%, against a bar of 3.5% and 22% for predicting no change", "least_change_taken_as_resolved": "13%"}, "mean bond length": {"bar": "missed, with an error in a change of 2.7% among films, against a bar of 2% and 22% for predicting no change", "least_change_taken_as_resolved": "4%"}, "mean coordination number": {"bar": "missed, with an error in a change of 13% (15% among films), against a bar of 10% and 69% for predicting no change", "least_change_taken_as_resolved": "17%"}}, "failed": {"Tauc gap, between like materials": "an error in a change of 29%, against a bar of 9% and 24% for predicting no change"}}, "atoms_in_the_cell": {"Ge": 42, "Se": 58}, "density_g_per_cm3": 4.52, "youngs_modulus_gpa": 22.357, "mean_coordination": 2.8, "mean_bond_length_angstrom": 2.431, "formation_energy_ev_per_atom": -0.164, "bulk_modulus_gpa": 17.487, "shear_modulus_gpa": 8.686, "failures": [], "structure_from_the_learned_potential": {"cubic_cell_side_angstrom": 13.992, "positions_angstrom": {"Ge": [[3.658, 9.818, 1.884], [2.647, 2.287, 9.058], [1.038, 1.789, 3.74], [3.067, 5.771, 10.049], [10.274, 10.85, 4.977], [13.306, 11.456, 10.542], [11.49, 6.897, 0.129], [7.107, 10.732, 3.597], [4.424, 2.917, 12.031], [5.134, 5.201, 3.487], [8.256, 13.652, 8.825], [10.221, 13.334, 12.433], [6.44, 4.96, 0.356], [9.027, 0.526, 3.524], [2.671, 4.465, 3.116], [13.256, 13.324, 0.328], [0.221, 13.805, 10.164], [6.805, 7.155, 2.597], [12.73, 5.499, 11.62], [3.591, 2.469, 5.612], [0.839, 10.261, 13.638], [4.216, 10.299, 10.967], [7.174, 1.437, 0.656], [0.907, 11.59, 3.098], [7.04, 10.179, 10.813], [7.487, 2.737, 5.877], [9.235, 7.318, 11.46], [10.788, 1.806, 8.316], [13.121, 6.297, 3.489], [5.577, 6.568, 10.901], [1.145, 8.843, 5.347], [6.496, 12.923, 13.011], [13.406, 9.127, 11.847], [10.194, 5.434, 8.826], [1.519, 9.648, 8.836], [10.887, 3.43, 5.027], [13.063, 1.646, 11.413], [0.428, 3.738, 11.203], [2.71, 8.167, 3.547], [8.063, 8.017, 8.22], [11.6, 13.385, 7.78], [6.667, 11.369, 6.982]], "Se": [[4.799, 6.513, 1.034], [8.304, 11.434, 12.683], [2.352, 0.816, 10.849], [0.946, 3.979, 8.872], [6.976, 0.787, 4.655], [5.432, 11.65, 4.957], [8.53, 9.113, 4.518], [4.398, 7.179, 4.815], [6.998, 6.056, 8.978], [1.6, 8.306, 10.789], [13.989, 9.816, 1.883], [6.846, 8.127, 12.3], [12.706, 1.576, 13.788], [1.401, 6.499, 2.365], [8.979, 11.907, 6.929], [3.562, 1.202, 3.687], [11.54, 11.803, 13.874], [10.329, 8.695, 13.192], [5.947, 13.02, 8.496], [2.42, 4.723, 12.285], [5.423, 3.956, 6.118], [0.49, 11.138, 5.394], [11.336, 7.432, 2.429], [4.615, 3.493, 9.55], [6.094, 9.878, 1.595], [8.731, 4.328, 4.655], [1.843, 4.081, 5.402], [2.464, 8.242, 7.206], [9.205, 9.363, 9.841], [13.754, 0.565, 7.968], [13.328, 10.383, 8.344], [10.933, 1.024, 4.87], [9.11, 12.128, 3.026], [6.216, 13.402, 1.342], [8.41, 5.766, 1.228], [7.191, 1.127, 12.281], [5.522, 2.984, 1.285], [6.076, 9.161, 7.645], [13.274, 7.3, 5.605], [13.555, 13.527, 2.721], [8.249, 2.23, 8.122], [3.058, 0.886, 7.232], [4.426, 12.486, 12.09], [13.76, 6.896, 13.351], [12.563, 3.952, 3.402], [9.852, 7.183, 6.986], [10.96, 2.57, 10.617], [10.91, 4.837, 13.082], [11.113, 12.431, 10.162], [6.52, 4.506, 12.025], [3.163, 12.04, 2.525], [2.891, 11.505, 9.258], [9.357, 1.748, 1.515], [11.763, 3.794, 7.224], [1.306, 12.64, 13.405], [12.087, 6.798, 9.761], [3.035, 9.23, 13.67], [1.358, 3.133, 1.653]]}}, "structure_relaxed_by_dft": {"cubic_cell_side_angstrom": 14.101, "positions_angstrom": {"Ge": [[3.819, 10.16, 1.889], [2.567, 2.379, 9.07], [0.959, 2.188, 3.7], [2.98, 5.905, 10.049], [10.246, 10.917, 5.138], [13.431, 11.454, 10.656], [11.434, 6.942, 0.212], [7.14, 10.686, 3.637], [4.383, 2.986, 12.012], [5.286, 5.431, 3.414], [7.957, 13.695, 8.965], [10.37, 13.359, 12.578], [6.547, 4.819, 0.283], [9.004, 0.383, 3.73], [2.808, 4.857, 2.975], [13.43, 13.446, 0.34], [0.168, 13.879, 10.298], [7.256, 6.953, 2.475], [12.789, 5.537, 11.766], [3.568, 2.657, 5.535], [0.91, 10.367, 13.752], [4.35, 10.555, 11.208], [7.264, 1.425, 0.817], [1.021, 11.833, 3.104], [7.222, 10.298, 10.79], [7.448, 2.618, 6.01], [9.273, 7.288, 11.54], [10.818, 1.663, 8.472], [13.281, 6.345, 3.208], [5.54, 6.667, 10.957], [1.256, 8.996, 5.277], [6.714, 13.07, 13.114], [13.507, 9.108, 12.059], [10.224, 5.338, 8.876], [1.515, 9.561, 8.956], [10.934, 3.163, 5.096], [13.181, 1.653, 11.544], [0.417, 3.816, 11.343], [2.967, 8.472, 3.545], [8.14, 7.999, 8.31], [11.579, 13.33, 7.94], [6.596, 11.416, 7.016]], "Se": [[5.159, 6.598, 0.968], [8.459, 11.488, 12.798], [2.321, 0.845, 10.832], [0.892, 4.123, 8.992], [6.906, 0.663, 4.782], [5.423, 11.6, 4.927], [8.574, 9.143, 4.684], [4.773, 7.476, 4.692], [6.964, 6.079, 9.034], [1.519, 8.132, 10.874], [0.107, 9.999, 1.925], [6.864, 8.27, 12.278], [12.842, 1.582, 13.922], [1.892, 6.907, 2.165], [8.901, 11.964, 7.166], [3.513, 1.323, 3.677], [11.756, 11.849, 14.002], [10.352, 8.716, 13.229], [5.697, 13.223, 8.23], [2.466, 4.846, 12.327], [5.474, 3.981, 6.143], [0.784, 11.371, 5.412], [11.144, 7.447, 2.456], [4.616, 3.464, 9.541], [6.22, 9.983, 1.57], [8.78, 4.123, 4.811], [1.93, 4.404, 5.238], [2.573, 8.386, 7.212], [9.382, 9.302, 9.894], [13.703, 0.469, 8.07], [13.459, 10.372, 8.441], [10.876, 0.713, 5.134], [9.119, 12.128, 3.121], [6.33, 13.443, 1.353], [8.621, 5.338, 1.182], [7.486, 1.18, 12.55], [5.533, 2.942, 1.332], [6.134, 9.196, 7.791], [13.374, 7.711, 5.336], [13.734, 13.751, 2.721], [8.211, 2.121, 8.268], [2.75, 1.121, 7.105], [4.722, 12.879, 11.942], [13.772, 6.908, 13.581], [12.393, 3.902, 3.482], [9.847, 7.058, 7.015], [11.024, 2.484, 10.755], [10.981, 4.853, 13.195], [11.158, 12.341, 10.286], [6.504, 4.53, 12.032], [3.23, 12.398, 2.406], [2.738, 11.492, 9.604], [9.422, 1.674, 1.785], [11.768, 3.617, 7.319], [1.347, 12.754, 13.45], [12.08, 6.775, 9.868], [3.192, 9.489, 13.754], [1.472, 3.461, 1.598]]}}, "run_times": ["melt and quench on a learned NEP in LAMMPS, and an anneal on PET-MAD-S 1.6, 6 runs (100 atoms): 879 to 1,271 s each on 4 vCPUs (AMD EPYC).", "r²SCAN+rVV10 relaxation in VASP, 6 runs (100 atoms): 599 to 1,491 s each on 16 vCPUs (AMD EPYC, Intel Xeon).", "r²SCAN response to a field in VASP, 4 runs (100 atoms): 952 to 1,137 s each on 16 vCPUs (Intel Xeon).", "r²SCAN+rVV10 force constants in VASP, 4 runs (100 atoms): 426 to 960 s each on 16 vCPUs (AMD EPYC, Intel Xeon).", "r²SCAN+rVV10 elastic constants in VASP, 6 runs (100 atoms): 595 to 1,159 s each on 16 vCPUs (AMD EPYC, Intel Xeon).", "HSE06 levels in VASP, 4 runs (100 atoms): 144 to 221 s each on 16 vCPUs (AMD EPYC, Intel Xeon).", "r²SCAN optical spectrum in VASP, 4 runs (100 atoms): 330 to 411 s each on 16 vCPUs (Intel Xeon)."]}